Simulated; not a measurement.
{"material": "amorphous Fe₆₃Ni₂₃Hf₁₄", "nominal_atomic_percent": {"Fe": 63.0, "Hf": 14.0, "Ni": 23.0}, "how_its_cells_were_made": "The learned potential PET-OMat-S 1.0 cooled 4 melts of about 100 atoms (starting temperature 1600 to 2000 K) at 13 to 16 K/ps, with its pressure corrected to DFT's, to 45% of their starting temperature, and then to 300 K in a few ps. VASP, in r²SCAN at one k-point, with collinear spin from a ferromagnetic start, then relaxed each glass's atoms and volume at 0 K. So fast a quench leaves more disorder than a real glass has, and the composition may really crystallise or unmix.", "cell": "Number 1 of 4. One cell's values scatter about the glass's.", "atoms_in_the_cell": {"Fe": 63, "Hf": 14, "Ni": 23}, "structure": {"method": "A learned potential's quench, relaxed in r²SCAN by VASP.", "cubic_cell_side_angstrom": 10.9, "positions_angstrom": {"Fe": [[3.59, 10.72, 4.58], [7.03, 3.86, 7.07], [2.81, 9.76, 2.01], [3.68, 3.74, 9.78], [2.71, 1.2, 6.84], [1.59, 2.27, 0.55], [2.54, 6.96, 2.15], [5.67, 5.87, 6.66], [5.23, 1.65, 6.5], [5.47, 3.77, 5.01], [10.38, 2.9, 9.63], [5.73, 9.86, 4.86], [6.51, 0.33, 8.37], [6.91, 4.09, 2.66], [10.08, 1.74, 0.81], [9.06, 7.65, 1.36], [1.26, 4.44, 9.94], [5.47, 1.44, 4.06], [9.48, 0.51, 5.47], [0.8, 8.8, 8.22], [8.08, 3.9, 9.38], [0.6, 6.44, 0.79], [8.15, 9.32, 5.28], [7.66, 5.95, 8.28], [1.27, 4.15, 5.32], [2.16, 6.72, 4.51], [10.85, 4.04, 1.06], [1.08, 6.57, 9.09], [0.72, 5.16, 3.09], [6.14, 3.4, 0.29], [6.99, 6.57, 2.65], [3.11, 4.59, 3.47], [9.94, 9.89, 3.49], [1.85, 2.02, 9.06], [5.72, 4.94, 9.26], [8.51, 3.58, 0.76], [8.41, 7.25, 6.44], [2.09, 4.12, 7.65], [3.06, 1.34, 2.57], [9.26, 5.45, 2.35], [5.01, 5.93, 4.04], [2.45, 4.42, 1.2], [4.44, 8.21, 3.36], [9.91, 3.19, 5.4], [7.96, 7.66, 9.83], [7.25, 8.93, 3.0], [0.37, 9.11, 1.51], [9.72, 5.62, 10.25], [3.63, 5.97, 8.22], [10.31, 8.34, 10.3], [3.28, 2.56, 4.91], [4.14, 1.37, 8.91], [7.08, 1.81, 1.92], [3.47, 5.14, 5.82], [0.48, 2.4, 7.06], [1.77, 9.1, 3.88], [7.55, 2.39, 5.06], [3.99, 7.88, 5.78], [6.16, 2.58, 8.92], [8.88, 7.46, 3.92], [1.62, 6.6, 6.79], [6.48, 7.53, 4.92], [0.34, 0.1, 7.26]], "Hf": [[4.94, 5.66, 1.24], [10.76, 8.54, 5.7], [8.98, 9.72, 7.96], [5.31, 10.58, 2.03], [0.15, 0.07, 10.01], [10.18, 4.83, 7.5], [8.62, 10.44, 1.21], [4.78, 9.79, 9.88], [2.1, 8.53, 10.55], [1.04, 0.81, 4.63], [8.75, 1.89, 7.65], [7.92, 5.12, 4.92], [6.21, 8.45, 7.47], [9.48, 2.42, 3.11]], "Ni": [[0.15, 7.45, 3.11], [7.4, 9.88, 9.98], [3.07, 6.16, 10.54], [9.88, 7.25, 8.23], [8.32, 1.4, 10.1], [4.28, 8.17, 0.92], [1.28, 2.87, 2.97], [7.4, 5.74, 0.32], [4.1, 2.13, 0.5], [5.36, 7.22, 9.75], [3.33, 8.27, 8.15], [4.71, 3.17, 2.55], [10.46, 5.91, 5.05], [0.69, 0.45, 2.04], [4.43, 10.3, 7.11], [6.62, 8.22, 0.83], [2.45, 10.48, 8.64], [2.24, 9.58, 6.34], [7.65, 0.29, 3.7], [7.15, 0.27, 6.2], [6.09, 0.92, 10.76], [4.47, 3.65, 7.41], [2.71, 0.23, 0.09]]}}, "density": {"method": "The volume that VASP's r²SCAN gave after the learned potential's quench.", "known_error": "Against 31 measured amorphous metals it was 3% high on average, and its root-mean-square error in a change was 9%.", "g_per_cm3": 9.45}}